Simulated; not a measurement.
{"formula": "Mg2InSbO6", "space_group": "R3", "property": "Raman spectrum", "method": {"name": "harmonic modes at Γ, from force constants, Born charges and Raman tensors by perturbation theory in r²SCAN, with Placzek's formula for a powder's areas at 532 nm and 300 K, off resonance", "program": "The DFT code, with our own scripts for the modes, their symmetries and their areas", "known_error": "In our tests on 40 insulators, half of 110 measured Raman lines were met within 1.4%, and nine in ten within 7%; the line of largest area was the one that is measured strongest in 8 of 10 crystals (whose spectra we took from memory), and no efficiency was set against a measured one."}, "notes": ["Strongest means of largest area. Widths aren't calculated, and a narrow line may stand taller.", "Only a few kinds of bond are examined in naming a mode's motion, so it may also stretch others.", "Stability away from Γ wasn't calculated.", "The values leave out spin–orbit coupling.", "The remaining notes are on the crystal's structure and ground state.", "The gap in r²SCAN is typically 20 to 30% too narrow, by our tests."], "structure": {"cell": {"a": 5.248, "c": 14.098}, "sites": [["Mg", "3a", 0, 0, 0], ["Mg", "3a", 0, 0, 0.4945], ["In", "3a", 0, 0, 0.2109], ["Sb", "3a", 0, 0, 0.7011], ["O", "9b", 0.0105, 0.7154, 0.6064], ["O", "9b", 0.0281, 0.345, 0.7673]], "relaxed_in": "r²SCAN", "starting_structure": "a calculated one, made by putting other elements into a structure from the Materials Project or the Crystallography Open Database and relaxing it with the learned potential PET-OMat"}, "values": {"lines_allowed_by_symmetry": 18, "strongest_line_cm-1": 701, "strongest_line_percent_of_area": 30, "strongest_line_efficiency_1e-9_per_cm_per_sr": 79, "total_efficiency_1e-9_per_cm_per_sr": 270, "lines": [{"frequency_cm-1": 170, "symmetry": "A", "area_percent_of_strongest": 7, "kinetic_energy_and_motion": "In 57%, Sb 18%"}, {"frequency_cm-1": 203, "symmetry": "E", "area_percent_of_strongest": 3, "kinetic_energy_and_motion": "In 61%, Sb 24%"}, {"frequency_cm-1": 261, "symmetry": "A", "area_percent_of_strongest": 23, "kinetic_energy_and_motion": "Mg 46%, O 28%, Sb 20%"}, {"frequency_cm-1": 280, "symmetry": "E", "area_percent_of_strongest": 3, "kinetic_energy_and_motion": "O 63%, Mg 34%; stretches Mg–O"}, {"frequency_cm-1": 292, "symmetry": "E", "area_percent_of_strongest": 4, "kinetic_energy_and_motion": "O 80%"}, {"frequency_cm-1": 305, "symmetry": "A", "area_percent_of_strongest": 18, "kinetic_energy_and_motion": "Mg 65%, O 35%; stretches Mg–O"}, {"frequency_cm-1": 316, "symmetry": "E", "area_percent_of_strongest": 11, "kinetic_energy_and_motion": "Mg 48%, O 36%"}, {"frequency_cm-1": 380, "symmetry": "A", "area_percent_of_strongest": 33, "kinetic_energy_and_motion": "Mg 49%, O 28%, Sb 19%; stretches Mg–O"}, {"frequency_cm-1": 380, "symmetry": "E", "area_percent_of_strongest": 20, "kinetic_energy_and_motion": "Mg 50%, O 37%"}, {"frequency_cm-1": 417, "symmetry": "A", "area_percent_of_strongest": 15, "kinetic_energy_and_motion": "O 92%"}, {"frequency_cm-1": 429, "symmetry": "E", "area_percent_of_strongest": 16, "kinetic_energy_and_motion": "O 70%, Mg 28%; stretches Mg–O"}, {"frequency_cm-1": 439, "symmetry": "A", "area_percent_of_strongest": 35, "kinetic_energy_and_motion": "O 93%; stretches Mg–O"}, {"frequency_cm-1": 494, "symmetry": "E", "area_percent_of_strongest": 7, "kinetic_energy_and_motion": "O 86%; stretches Mg–O"}, {"frequency_cm-1": 530, "symmetry": "A", "area_percent_of_strongest": 22, "kinetic_energy_and_motion": "O 93%; stretches Mg–O"}, {"frequency_cm-1": 546, "symmetry": "E", "area_percent_of_strongest": 11, "kinetic_energy_and_motion": "O 97%; stretches Sb–O"}, {"frequency_cm-1": 607, "symmetry": "A", "area_percent_of_strongest": 4, "kinetic_energy_and_motion": "O 95%; stretches Sb–O"}, {"frequency_cm-1": 651, "symmetry": "E", "area_percent_of_strongest": 8, "kinetic_energy_and_motion": "O 96%; stretches Sb–O"}, {"frequency_cm-1": 701, "symmetry": "A", "area_percent_of_strongest": 100, "kinetic_energy_and_motion": "O 100%; stretches Sb–O"}], "optical_modes_by_where_symmetry_allows_them": {"Raman and infrared": "9A + 9E"}, "mean_electronic_permittivity": 3.71}, "ground_state": {"method": "r²SCAN", "program": "dft", "energy_above_hull_meV_per_atom": 0, "magnetic_order": "none"}, "notes_on_the_results": {"notes": ["In the vibration at 701 cm⁻¹, with the largest move of an atom taken as 0.1 Å, the first-order changes of length include +0.08 to +0.09 Å for Sb–O (1.98 to 2.03 Å long, and changing most at 2.03), −0.05 to +0.01 Å for Mg–O (2.02 to 2.19 Å long, and changing most at 2.05) and −0.09 to −0.06 Å for In–O (2.10 to 2.26 Å long, and changing most at 2.10).", "For the three strongest lines, the sites with at least 15% of the kinetic energy are: O1 (60%) and O2 (40%) in the A line at 701 cm⁻¹; O2 (64%) and O1 (29%) in the A line at 439 cm⁻¹; O2 (27%), Mg2 (27%), Mg1 (22%) and Sb (19%) in the A line at 380 cm⁻¹. An element's sites are numbered in the structure's order.", "Polar modes are given at their transverse frequencies, with only the Raman area that is scattered within about 15 cm⁻¹ of those. Their longitudinal and oblique waves scatter at other frequencies, up to 729 cm⁻¹, and are left out of the lines, the total and the shares."]}, "run_times": {"this_property": ["r²SCAN DFPT Γ-point phonons, permittivity and Born charges with their ground state (10 atoms, 98 k-points, further k-points of its own for the field's response): 14 s on 16 vCPUs (AMD EPYC).", "r²SCAN DFPT Raman tensors and χ⁽²⁾ with their ground state (10 atoms, 3×3×3 k-mesh, 5×5×5 k-mesh for the density and further k-points of its own for the field's response): 53 s on 16 vCPUs (AMD EPYC).", "Together these used 18 vCPU-minutes."]}}